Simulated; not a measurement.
{"film": "hydrogenated amorphous silicon carbonitride (SiCN:H) with 21% H", "gas": "Xe", "method": "Plane-wave PAW DFT in VASP 6.6.1, at Γ, in fixed periodic cells with one neutral molecule or atom of the gas. The learned potential PET-MAD-S 1.6, with D3, proposed the sites and paths, and chose the optimiser's steps. Any structure here was then relaxed on r²SCAN+rVV10's own forces, with a cutoff of 400 eV and VASP's standard PAW datasets for most non-metals. Those settings also gave the vibrations, and leave multiple bonds such as N₂'s about 1% too long. Energies are single points at those structures, with more accurate datasets and a cutoff of 600 eV, in r²SCAN+rVV10, rev-vdW-DF2, PBE0-D3(BJ) and r²SCAN. The last lacks long-range dispersion, and any of them may prefer another site or path than the first's. Spin is assumed to be absent. Energies have no zero-point or thermal term, unless they say so.", "cells": "The film is modelled by 5 periodic cells, with no surface, which were chosen from 12 for a low energy and a wide gap. Each was built from chosen groups, with no dangling bond, by Wooten, Winer and Weaire's bond switching on our own rough springs, at a chosen 2.35 g/cm³, so its chemistry is assumed, and a deposited film has more defects. The learned potential PET-MAD-S 1.6 then relaxed each, with or without a brief anneal, and kept whichever of 60 or more local disturbances lowered it, and r²SCAN+rVV10 relaxed it to zero stress. Relaxing them broke a few bonds in four of the five, so their gaps may be those of defects. This case tried 5 of them, with their atoms relaxed again in VASP.", "check_against_measurements": "This case has no verdict of its own. r²SCAN+rVV10's medians, with zero-point energy, were compared with measurements by marks that were set beforehand. Plain, melt-quenched amorphous SiO₂ passes, against silica glass. For He, Ne, H₂, O₂, Ar and N₂ the barriers to diffusion are off by 0.11 eV (14%) on average, and the permeabilities, at 200 to 1,000 °C, by a factor of 5. With Kr too, the permeabilities' activation energies are off by 0.16 eV (19%). Ar's barriers are too high, and O₂'s and N₂'s too low. SiO₂ of ordinary density that was built by bond switching is too open: its permeabilities are about 30 times too high, and their activation energies just miss their mark of 25%. A looser set of four barriers to diffusion, whose real films may differ from these cells, is off by 44%, and misses its mark of 35%. He's in amorphous ZrSiO₄ is within 1%, and water's is too low by under 10% in SiO₂ and by about a quarter in porous SiCOH, but H₂'s in hydrogenated carbon is six times too high. Against membranes that probably have pores or defects, with no mark, the activation energies of He and H₂ in SiC:H are six to eight times too high, and in the most methylated SiCOH, He's is about 20% too high and CO₂'s a third of the measured one. So a deposited film may pass a gas far more easily than these cells do.", "known_errors": "These are of the barrier to permeation in r²SCAN+rVV10, with percentages of the values' mean size. A case's cells scatter by 0.42 eV (37%) on average, as a standard deviation, so a median of five is itself rough. In cells of 22 films, nearly all of light elements, eight k-points or single points in a second code (our DFT code) each moved it by under 0.01 eV (under 1%) on average. Relaxing at the final settings moved it by 0.02 eV (1%), mostly through one cell that fell by a fifth. In the learned potential, eight copies of the cell with one molecule lowered it by 0.04 eV (3%) on average, and by up to 0.12 eV, in the 20 that converged. A harder search from another seed gave the same value, to 0.03 eV, in 24 of 28 cells, a lower one in two, a higher one in one, and no path in one. ", "film_alone": {"atoms_in_a_cell": {"Si": 46, "N": 32, "C": 26, "H": 28}, "density_g_per_cm3": 2.45, "median_gap_at_Γ_eV": {"r²SCAN+rVV10": 1.91, "rev-vdW-DF2": 1.65, "PBE0-D3(BJ)": 3.42, "r²SCAN": 1.92}}, "definitions": "A cell's path is the lowest that was found on which the gas can go on without end, in any one direction, through the periodic film. A window is a narrow place between two voids, and a top is a maximum of the energy along a path. The barrier to permeation is the highest top's energy minus the free gas's, and is negative where the whole path lies below that. The barrier to diffusion is that top's energy minus the cell's lowest site's, for a gas that has come to equilibrium among the sites. The gas has to stay whole, with no new covalent bond, though it may bind to a metal's ion, and H₂O, NH₃, HF and H₂ to any cation. Nothing here includes pinholes, cracks, grain boundaries, pores wider than a cell or transport after a reaction, any of which can carry far more in a real film. The potential searched the windows, dropping any hop in which the gas reacts, and it alone shows that a path joins up. DFT converged those of its tops that could be the highest, and their rivals, and then relaxed to both sides of the highest. A ring is a loop of the film's bonds at that top. The gas is followed in straight lines from the top to the minima on both sides, and may cross the smallest ring well before or after the top, which counts only if that ring is still whole. A larger ring is also named if one was found around the gas at the top. A top's lowest vibration is taken for the one along the path, and is left out. The gas's vibrations are harmonic, with the film held. One whose force constant is negative or under 0.05 eV/Å² is listed as soft, and is raised to that wherever it's used. The film's strain energy is that of its atoms as they stand, with the gas taken away, minus the relaxed film's. Two of the film's atoms count as bonded up to 0.33 Å beyond their covalent radii's sum, but not a metal to a metal, Si or Ge, nor two cations that only share an edge. A bond is listed as broken or made only if their distance also changes by more than 0.5 Å.", "cells_with_a_value": 5, "doubts": ["Some of these results are doubtful; see the notes after them."], "median_barrier_to_permeation_eV": {"r²SCAN+rVV10": 4.49, "rev-vdW-DF2": 4.54, "PBE0-D3(BJ)": 4.2, "r²SCAN": 4.9}, "methods_with_dispersion_agree_on_that": {"on_the_sign": true, "spread_eV": 0.34, "as_a_percent_of_r²SCAN+rVV10's": 8}, "median_barrier_to_diffusion_eV": {"r²SCAN+rVV10": 4.28, "rev-vdW-DF2": 4.23, "PBE0-D3(BJ)": 3.79, "r²SCAN": 4.29}, "r²SCAN+rVV10's_medians_with_the_gas's_zero-point_energy_eV": {"permeation": 4.51, "diffusion": 4.29}, "rough_permeability": {"about": "By transition-state theory at each cell's highest top alone: (kT/h) × (q_top/q_gas) × exp(−E/kT) × L²/(3V) ÷ RT. E is the barrier to permeation with no zero-point energy, L the path's repeat and V the cell's volume. q_top is the partition function of the gas's vibrations there, less the lowest, and q_gas the free ideal gas's in a unit volume, both from the bottoms of their wells. Every method takes r²SCAN+rVV10's vibrations. For a dilute gas, the flux through a film is this times the difference in pressure, divided by the thickness. It leaves out other paths and tops, tunnelling, the film's own motion and any change in the film on heating. It's therefore uncertain by a power of ten at best, and by many where the barrier is high, the film is cold or the cells differ.", "median_log10_of_mol_per_m_s_Pa": {"25 °C": {"r²SCAN+rVV10": -90.8, "rev-vdW-DF2": -91.5, "PBE0-D3(BJ)": -85.8, "r²SCAN": -97.7}, "200 °C": {"r²SCAN+rVV10": -62.6, "rev-vdW-DF2": -63.1, "PBE0-D3(BJ)": -59.4, "r²SCAN": -67.0}, "400 °C": {"r²SCAN+rVV10": -48.3, "rev-vdW-DF2": -48.6, "PBE0-D3(BJ)": -46.1, "r²SCAN": -51.4}}, "r²SCAN+rVV10's_in_each_cell": {"25 °C": [-95.9, -141.7, -81.2, -90.8, -42.1], "200 °C": [-65.8, -94.8, -56.6, -62.6, -31.8], "400 °C": [-50.6, -71.0, -44.2, -48.3, -26.6]}}, "by_cell": {"cell 1": {"search": "The potential tried 72 windows and relaxed 26 hops among 36 sites, in 17,226 force calls. The path repeats after 11.3 Å. DFT was run at 1 of its 5 tops, and at 0 of rival paths.", "highest_top": {"energy_above_the_free_gas_eV": {"r²SCAN+rVV10": 4.79, "rev-vdW-DF2": 4.77, "PBE0-D3(BJ)": 4.41, "r²SCAN": 5.22}, "r²SCAN+rVV10": {"it_is": "a converged saddle", "zero-point_energy_above_the_free_gas's_eV": 0.02, "gas's_wavenumbers_per_cm": [110, 170], "nearest_contacts_Å": "Xe···H 2.36, Xe···H 2.44, Xe···H 2.48, Xe···H 2.59, Xe···H 2.71, Xe···H 2.79", "gas's_Bader_charge": 0.05, "from_its_centre_to_the_untouched_film's_nearest_atom_Å": 1.3, "film's_largest_move_Å": "H 1.65", "film's_strain_energy_eV": 2.66, "film's_bonds_changed": "none", "film's_atoms_within_4_Å_of_that_centre": "H 0.11 -0.41 -2.32; H 1.21 -0.41 2.08; H 0.07 1.33 -2.09; H -0.17 -1.93 -1.72; H -0.23 -2.43 1.18; H -2.62 -0.21 0.95; N -2.44 0.78 1.16; Si 0.99 0.98 2.51; C -0.03 0.53 -2.83; H 2.92 -0.54 -0.18; C 0.68 -2.59 -1.93; N 0.83 2.67 1.91; C 0.48 -3.25 1.06; C 3.04 -1.60 -0.43; Si -2.88 1.94 -0.08; N -0.49 0.84 3.47; N -2.67 1.70 -1.83; Si -2.13 1.05 2.84; Si -1.83 0.71 -3.22; Si 2.39 -1.96 -2.23; Si 2.37 -2.87 0.86; H 2.93 1.55 -1.91; Si -0.22 3.72 0.94; C -1.87 3.51 0.17; Si 0.63 -3.89 -0.62"}}, "barrier_to_diffusion_eV": {"r²SCAN+rVV10": 3.85, "rev-vdW-DF2": 3.77, "PBE0-D3(BJ)": 3.77, "r²SCAN": 3.82}, "the_step_across_that_top_in_r²SCAN+rVV10": {"gas's_move_Å": 6.4, "film's_largest_move_Å": 0.8, "smallest_ring_found_that_the_gas_passes_through": "Si₉C₄N₅", "top_above_the_minima_on_its_two_sides,_at_the_relaxations'_settings_eV": [2.56, 3.85]}}, "cell 2": {"search": "The potential tried 72 windows and relaxed 60 hops among 35 sites, in 27,026 force calls. The path repeats after 11.2 Å. DFT was run at 1 of its 10 tops, and at 2 of rival paths.", "highest_top": {"energy_above_the_free_gas_eV": {"r²SCAN+rVV10": 7.48, "rev-vdW-DF2": 7.27, "PBE0-D3(BJ)": 6.86, "r²SCAN": 7.94}, "r²SCAN+rVV10": {"it_is": "a converged saddle", "zero-point_energy_above_the_free_gas's_eV": 0.02, "gas's_wavenumbers_per_cm": [170, 210], "nearest_contacts_Å": "Xe···H 2.07, Xe···Si 2.52, Xe···C 2.67, Xe···N 2.75, Xe···N 2.80, Xe···H 2.90", "gas's_Bader_charge": 0.03, "from_its_centre_to_the_untouched_film's_nearest_atom_Å": 1.0, "film's_largest_move_Å": "H 3.00", "film's_strain_energy_eV": 4.02, "film's_bonds_changed": "none", "film's_atoms_within_4_Å_of_that_centre": "H 1.48 -0.22 1.44; Si -2.34 -0.88 -0.31; C -2.09 -0.61 1.55; N 0.49 0.17 -2.70; N 2.09 1.62 -0.90; H -1.65 -1.60 1.77; C 2.57 -0.16 1.41; N -2.08 -0.87 -2.12; Si -0.57 -1.21 -2.82; H -1.28 2.71 0.94; Si 2.58 1.64 0.80; Si 2.14 0.55 -2.30; H -1.22 2.69 -1.28; Si 3.04 -1.46 0.09; Si -1.43 -0.01 3.16; C 0.12 -2.73 -2.15; C 1.41 2.54 1.98; Si -0.43 1.57 -3.15; C -1.79 2.27 -2.12; N -3.57 0.29 -0.41; Si -0.46 2.88 2.15; H -3.14 -0.71 1.80; C -2.67 -2.67 -0.08; C 3.13 -0.97 -1.88; N 2.24 -3.04 0.29; Si 1.53 3.16 -1.50; C 0.30 -0.53 3.78; N 0.36 3.86 -0.49; H -3.84 0.66 0.49; Si 2.21 -0.38 3.25; Si 1.15 -3.67 -0.93; H 0.65 3.91 0.47; H -0.82 -3.31 -2.08"}}, "barrier_to_diffusion_eV": {"r²SCAN+rVV10": 7.18, "rev-vdW-DF2": 6.93, "PBE0-D3(BJ)": 6.78, "r²SCAN": 7.2}, "the_step_across_that_top_in_r²SCAN+rVV10": {"gas's_move_Å": 3.9, "film's_largest_move_Å": 2.8, "smallest_ring_found_that_the_gas_passes_through": "Si₆C₃N₃", "top_above_the_minima_on_its_two_sides,_at_the_relaxations'_settings_eV": [1.72, 2.88]}}, "cell 3": {"search": "The potential tried 71 windows and relaxed 12 hops among 17 sites, in 7,987 force calls. The path repeats after 10.7 Å. DFT was run at 3 of its 4 tops, and at 0 of rival paths.", "highest_top": {"energy_above_the_free_gas_eV": {"r²SCAN+rVV10": 3.91, "rev-vdW-DF2": 3.9, "PBE0-D3(BJ)": 3.32, "r²SCAN": 4.34}, "r²SCAN+rVV10": {"it_is": "a converged saddle", "zero-point_energy_above_the_free_gas's_eV": 0.02, "gas's_wavenumbers_per_cm": [140, 180], "nearest_contacts_Å": "Xe···H 2.37, Xe···H 2.59, Xe···H 2.72, Xe···N 2.81, Xe···N 2.82, Xe···H 2.84", "gas's_Bader_charge": 0.04, "from_its_centre_to_the_untouched_film's_nearest_atom_Å": 1.66, "film's_largest_move_Å": "H 1.73", "film's_strain_energy_eV": 1.35, "film's_bonds_changed": "none", "film's_atoms_within_4_Å_of_that_centre": "H 1.76 -0.07 -1.59; H -0.98 0.74 2.28; H 0.88 2.39 -0.94; N 1.34 -0.47 -2.42; N -2.36 -0.80 1.33; H -1.70 2.27 -0.10; N 0.91 2.73 0.01; Si -0.66 2.71 0.86; H -2.40 -0.62 -1.63; N -0.12 -2.81 -1.04; C -0.52 1.71 2.41; Si 0.27 -2.94 0.72; N 1.47 -2.07 1.74; Si 1.14 -2.16 -2.11; H -2.89 0.05 1.52; H 3.33 -0.49 0.76; C -2.81 -1.62 -1.48; N -0.99 -2.88 1.87; Si 1.34 1.59 3.02; Si -1.86 -1.70 2.70; Si 3.04 -1.94 0.97; Si -3.30 -1.87 0.26; H 3.07 1.65 -1.66; C 2.79 -2.48 -1.04; Si -1.67 -3.01 -1.87; Si 1.29 -1.43 3.46; H -0.58 -0.99 -3.80"}}, "barrier_to_diffusion_eV": {"r²SCAN+rVV10": 4.28, "rev-vdW-DF2": 4.23, "PBE0-D3(BJ)": 3.79, "r²SCAN": 4.29}, "the_step_across_that_top_in_r²SCAN+rVV10": {"gas's_move_Å": 5.2, "film's_largest_move_Å": 0.7, "top_above_the_minima_on_its_two_sides,_at_the_relaxations'_settings_eV": [4.26, 0.03]}}, "cell 4": {"search": "The potential tried 71 windows and relaxed 11 hops among 19 sites, in 9,391 force calls. The path repeats after 11.1 Å. DFT was run at 3 of its 9 tops, and at 0 of rival paths.", "highest_top": {"energy_above_the_free_gas_eV": {"r²SCAN+rVV10": 4.49, "rev-vdW-DF2": 4.54, "PBE0-D3(BJ)": 4.2, "r²SCAN": 4.9}, "r²SCAN+rVV10": {"it_is": "a converged saddle", "zero-point_energy_above_the_free_gas's_eV": 0.01, "gas's_wavenumbers_per_cm": [110, 130], "nearest_contacts_Å": "Xe···H 2.54, Xe···H 2.56, Xe···H 2.57, Xe···H 2.76, Xe···H 2.82, Xe···H 2.88", "gas's_Bader_charge": 0.03, "from_its_centre_to_the_untouched_film's_nearest_atom_Å": 2.21, "film's_largest_move_Å": "H 2.19", "film's_strain_energy_eV": 3.52, "part_of_that_which_stays_once_the_film_is_relaxed_without_the_gas_eV": 1.41, "film's_bonds_changed": {"broken": {"Si–C": 2, "Si–H": 1}, "made": {"Si–H": 1}}, "film's_atoms_within_4_Å_of_that_centre": "H -0.15 1.92 1.65; H -1.00 -0.30 -2.34; H 0.32 1.13 -2.28; H -0.45 -2.68 -0.51; H -1.92 2.06 0.09; H 0.40 0.67 2.77; H -2.58 -0.99 -1.04; C 0.60 1.69 2.40; H -2.71 -0.56 1.30; N 0.51 -2.99 -0.53; N 2.57 -1.27 -1.45; Si -3.22 -0.09 -0.04; Si 2.98 -1.48 0.35; C -2.93 1.75 -0.17; Si 2.39 1.70 1.79; Si 1.41 -2.53 -1.93; C 3.33 0.16 1.09; C 0.07 1.98 -2.91; N 2.12 -2.37 1.68; H -0.79 3.68 0.89; Si 1.07 -3.58 1.04; H 1.93 0.19 -3.36; Si -1.07 -0.97 -3.64; H -0.68 -2.97 2.47; N -0.05 3.95 0.24"}}, "barrier_to_diffusion_eV": {"r²SCAN+rVV10": 4.69, "rev-vdW-DF2": 4.71, "PBE0-D3(BJ)": 4.54, "r²SCAN": 4.67}, "the_step_across_that_top_in_r²SCAN+rVV10": {"gas's_move_Å": 0.2, "film's_largest_move_Å": 2.0, "top_above_the_minima_on_its_two_sides,_at_the_relaxations'_settings_eV": [2.81, 1.72]}}, "cell 5": {"search": "The potential tried 71 windows and relaxed 13 hops among 22 sites, in 9,769 force calls. The path repeats after 11.3 Å. DFT was run at 2 of its 4 tops, and at 1 of rival paths.", "highest_top": {"energy_above_the_free_gas_eV": {"r²SCAN+rVV10": 1.62, "rev-vdW-DF2": 1.63, "PBE0-D3(BJ)": 1.36, "r²SCAN": 2.05}, "r²SCAN+rVV10": {"it_is": "a converged saddle", "zero-point_energy_above_the_free_gas's_eV": 0.01, "gas's_wavenumbers_per_cm": [70, 140], "nearest_contacts_Å": "Xe···H 2.49, Xe···H 2.89, Xe···N 2.93, Xe···H 2.97, Xe···C 3.16, Xe···H 3.22", "gas's_Bader_charge": 0.03, "from_its_centre_to_the_untouched_film's_nearest_atom_Å": 1.83, "film's_largest_move_Å": "H 1.61", "film's_strain_energy_eV": 1.05, "film's_bonds_changed": "none", "film's_atoms_within_4_Å_of_that_centre": "H 0.54 -0.28 2.41; H 2.00 1.89 0.85; N -1.07 0.96 -2.55; H -1.54 -2.08 1.46; C 0.98 -1.22 2.74; H 1.24 0.21 -2.96; Si -0.54 2.51 -1.99; N 1.57 -2.95 0.15; C -1.45 -3.00 0.88; Si 2.18 -2.14 1.61; N -2.76 -1.38 -1.56; H -2.08 1.01 -2.70; C 0.16 3.57 -0.51; H -3.47 0.93 -0.52; Si -0.06 0.19 -3.66; H 3.37 -1.28 1.09; Si 1.87 3.33 0.51; Si -2.43 -2.95 -0.74; Si 0.19 -3.84 0.68"}}, "barrier_to_diffusion_eV": {"r²SCAN+rVV10": 1.82, "rev-vdW-DF2": 1.77, "PBE0-D3(BJ)": 1.71, "r²SCAN": 1.83}, "the_step_across_that_top_in_r²SCAN+rVV10": {"gas's_move_Å": 5.1, "film's_largest_move_Å": 0.4, "smallest_ring_found_that_the_gas_passes_through": "Si₁₀C₆N₄", "top_above_the_minima_on_its_two_sides,_at_the_relaxations'_settings_eV": [1.27, 1.03]}}}, "notes_on_the_results": {"doubts": ["At cell 3's highest top, the film has settled 0.04 eV below its first form, even with the gas taken out, so that energy counts from the settled film.", "Across cell 4's highest top the gas's centre moves only 0.2 Å, so there it only turns or shifts, and a lower path may avoid that.", "At cell 4's lowest site, the film has settled 0.03 eV below its first form, even with the gas taken out, so that energy counts from the settled film.", "At cell 5's lowest site, the film has settled 0.32 eV below its first form, even with the gas taken out, so that energy counts from the settled film."]}, "run_times": ["r²SCAN+rVV10 relaxation and vibrations of the free gas, in VASP (1 atoms): 48 s on 16 vCPUs (AMD EPYC).", "single points in r²SCAN+rVV10, then rev-vdW-DF2, then r²SCAN, then PBE0-D3(BJ), in VASP, 19 runs (1 to 133 atoms): 169 to 2,012 s each on 16 vCPUs (AMD EPYC, Intel Xeon).", "r²SCAN+rVV10 relaxation of the film alone, in VASP, 13 runs (132 atoms): 172 to 1,930 s each on 16 vCPUs (AMD EPYC, Intel Xeon).", "the search for sites and paths with the learned potential PET-MAD-S 1.6, 5 runs (133 atoms): 1,468 to 4,017 s each on 16 vCPUs (AMD EPYC, Intel Xeon).", "r²SCAN+rVV10 relaxation of the gas at a site, in VASP, 10 runs (133 atoms): 153 to 602 s each on 16 vCPUs (AMD EPYC, Intel Xeon).", "r²SCAN+rVV10 search for the saddle at a top, in VASP, 13 runs (133 atoms): 408 to 4,412 s each on 16 vCPUs (AMD EPYC).", "r²SCAN+rVV10 relaxations from both sides of the highest top, in VASP, 5 runs (133 atoms): 1,046 to 2,457 s each on 16 vCPUs (AMD EPYC, Intel Xeon).", "single points in r²SCAN+rVV10, in VASP, 10 runs (132 atoms): 218 to 339 s each on 16 vCPUs (AMD EPYC, Intel Xeon).", "r²SCAN+rVV10 vibrations of the gas in the held film, in VASP, 10 runs (133 atoms): 345 to 572 s each on 16 vCPUs (AMD EPYC, Intel Xeon)."]}